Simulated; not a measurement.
{"material": "amorphous SiO₂/largely crystalline HfO₂ with an oxide layer of 75% B and 25% Nb", "family": "dipole layers between amorphous silica and largely crystalline hafnia", "design": {"dopant": "Nb", "codopant": "B", "share": 75}, "added_cations_1e14_per_cm2": {"B": 5.44, "Nb": 1.81}, "method": "Learned potentials made this structure. NEP89 quenched the two films, and PET-MAD relaxed them, and then, with every mass set to 25 u, melted the middle of the stack at 5000 K, held it at 3200 K for 4.5 ps, cooled it to 1400 K in 9 ps and then to 100 K, and relaxed it. r²SCAN at 500 eV (PAW, Γ point, dipole correction) then relaxed it for up to 12 steps, towards 0.12 eV/Å. Atoms tagged 0 stayed where the potentials put them, and those tagged 2 moved as one body. The undoped stacks' and crystalline oxides' values were calculated beforehand in the DFT code, with the same PAW files. A threshold shift is the vacuum step of a blank, which is the same stack with a layer of HfO₂, less this stack's.", "check_against_measurements": "This method missed its check: for six elements, differences between mean shifts were 0.32 V off, where 0.25 was allowed and predicting no change gives 0.44. That supports a large change's direction, and not its size. The other quantities are unchecked. No measured shift was compared for B. No measured shift was compared for Nb.", "limits": "There is no silicon channel, gate metal or fixed charge, and the layer was put at the interface by hand. The potentials have no explicit long-range electrostatics. PET-MAD's energies favour large dipoles more than r²SCAN's do, so it probably exaggerates differences between layers. The slab's free faces can set its gap. The melt's height is fixed by an assumed volume for each oxide, which the added thickness mostly repeats.", "note": "This is one small glass. Its step scatters from glass to glass by 0.6 to 1.2 V, depending on the layer, so only the mean of many is a prediction. A state's shares are as the DFT code divides it among the atoms, and another division would give other shares.", "zero_of_the_shifts": "The blank only adds HfO₂ to HfO₂, which should shift nothing, yet its vacuum step lies 0.26 ± 0.05 V from that of the stack with no layer, for an unknown cause. So the zero of these shifts is unsure by about that much, and those from the blank were mostly more negative than the measured ones. This layer's mean shift is negative from the blank and positive from the stack with no layer, so the calculation doesn't show which way it moves a threshold.", "threshold_shift_of_all_cells_V": {"mean": -0.099, "standard_error": 0.079, "cells": 126, "mean_from_the_stack_with_no_layer": 0.168}, "r2SCAN": {"vacuum_step_hafnia_less_silica_eV": -1.971, "slab_gap_eV": 3.28, "highest_filled_state_shares": {"Si": 0.0, "O": 0.94, "Hf": 0.06, "B": 0.0, "Nb": 0.0}, "lowest_empty_state_shares": {"Si": 0.0, "O": 0.31, "Hf": 0.05, "B": 0.01, "Nb": 0.63}, "threshold_shift_V": 0.277, "largest_force_left_eV_per_angstrom": 0.306, "dopants": {"B": {"effective_coordination_number": 2.99, "oxygen_bond_angstrom": 1.376, "share_of_its_oxygens_on_Si": 0.44, "share_of_its_oxygens_on_Hf": 0.44}, "Nb": {"effective_coordination_number": 6.13, "oxygen_bond_angstrom": 2.019, "share_of_its_oxygens_on_Si": 0.0, "share_of_its_oxygens_on_Hf": 0.93}}, "Si_O_Si_bridges": 44, "oxygens_on_one_Si": 8, "O_O_bonds": 0}, "structure_from_the_learned_potentials": {"cell_angstrom": [10.5, 10.5, 29.0], "elements": "Si O O O O O Si O O O O O Si Si O Si O O O Si O O O Si O Si Si Si O O Si Si O Si Si Si O O O Si Si O Si O O Si O O O O O Si O Si O O O O Si O Si O Si O O O O O O O O O O O O O O O Hf Hf O O O O O Hf Hf Hf Hf O O O O O O O Hf O Hf Hf O Hf O Hf Hf O O O O O Hf O O O O O O Hf O O O Hf O O Hf Hf O Hf O O Hf O Hf Hf O Hf O O O O O O Hf Hf O B O O Nb O O O B O B O Nb O B B O O O B O O", "tags": "1101111100111111100001001000011101100010000010000010101010100010111001111112221212212121112122112122222122211121121221121211111222122122111222111111111111111111111111", "positions_angstrom": [[10.383, 2.301, 11.617], [1.093, 6.034, 12.749], [5.498, 1.942, 7.781], [5.355, 8.101, 12.065], [8.915, 1.986, 12.247], [3.61, 7.684, 10.104], [2.494, 6.714, 9.441], [2.482, 2.077, 14.524], [8.62, 5.064, 6.682], [3.021, 6.167, 7.988], [3.885, 1.54, 12.412], [7.788, 3.86, 11.003], [4.91, 8.537, 10.572], [7.42, 2.612, 11.982], [5.345, 6.062, 13.787], [10.123, 6.716, 12.73], [6.785, 6.117, 11.565], [2.45, 4.68, 5.779], [6.457, 4.384, 8.01], [3.416, 8.642, 6.243], [3.221, 0.674, 7.421], [8.193, 5.819, 9.251], [1.993, 8.897, 7.038], [6.089, 3.212, 6.959], [9.313, 6.314, 14.105], [8.752, 9.887, 7.304], [2.376, 6.126, 6.473], [6.188, 8.374, 7.793], [5.011, 3.895, 5.956], [3.942, 1.853, 9.903], [5.334, 5.288, 15.203], [4.76, 1.148, 11.122], [9.232, 0.253, 6.004], [8.041, 5.451, 10.811], [1.555, 4.813, 11.774], [0.744, 7.982, 7.565], [3.233, 3.182, 7.774], [9.786, 8.64, 7.476], [1.126, 7.553, 9.102], [7.53, 5.58, 7.798], [8.826, 3.444, 6.583], [0.48, 1.343, 7.622], [0.002, 1.269, 6.062], [3.533, 9.895, 5.212], [2.613, 3.836, 12.521], [3.462, 3.5, 6.175], [7.404, 2.807, 6.111], [4.726, 8.61, 7.176], [8.807, 0.345, 8.623], [3.287, 2.171, 5.268], [4.492, 10.124, 17.949], [3.953, 1.818, 8.323], [1.136, 1.617, 12.386], [2.821, 0.724, 5.815], [5.124, 3.719, 14.958], [9.991, 2.781, 5.655], [6.316, 1.628, 11.259], [9.069, 2.975, 8.125], [6.227, 6.975, 12.807], [6.768, 6.92, 7.375], [9.789, 1.638, 8.682], [0.836, 6.633, 6.635], [2.536, 2.256, 12.928], [7.237, 9.408, 7.13], [4.608, 10.1, 10.752], [10.415, 1.731, 10.123], [2.18, 5.47, 10.432], [3.229, 7.18, 5.562], [1.272, 0.677, 5.301], [9.353, 6.135, 11.453], [6.757, 3.066, 13.38], [6.059, 8.427, 9.414], [1.068, 5.565, 19.761], [3.624, 3.788, 18.259], [8.916, 1.853, 19.939], [10.097, 5.434, 23.739], [2.04, 5.44, 23.778], [7.608, 3.692, 21.97], [5.687, 0.678, 16.552], [0.892, 0.185, 23.358], [5.557, 1.459, 14.731], [10.134, 3.684, 21.781], [2.041, 8.934, 23.778], [6.71, 6.846, 18.658], [4.842, 5.446, 23.72], [10.205, 0.266, 19.678], [3.472, 8.939, 22.243], [2.316, 2.126, 18.46], [2.519, 5.484, 18.349], [0.506, 8.448, 14.807], [4.843, 1.945, 23.721], [0.83, 2.129, 19.872], [10.134, 7.186, 21.782], [4.883, 7.191, 21.761], [1.202, 3.791, 17.994], [6.247, 2.041, 20.206], [8.725, 5.442, 22.266], [1.04, 7.943, 18.548], [8.724, 1.942, 22.265], [0.892, 7.187, 23.36], [7.61, 7.194, 21.97], [6.133, 0.194, 23.353], [4.842, 8.943, 23.717], [2.793, 9.106, 18.415], [0.894, 3.686, 23.36], [2.354, 0.186, 21.96], [4.882, 3.689, 21.765], [6.621, 9.611, 15.849], [8.95, 5.456, 20.095], [4.037, 5.38, 20.074], [6.134, 3.693, 23.353], [1.8, 6.485, 16.477], [3.699, 8.982, 20.193], [7.282, 5.444, 23.783], [3.682, 1.906, 20.018], [2.356, 3.689, 21.963], [10.097, 8.942, 23.737], [8.443, 10.177, 15.886], [7.78, 1.5, 16.455], [2.044, 1.935, 23.778], [3.281, 7.875, 15.079], [6.134, 7.194, 23.35], [8.902, 3.753, 18.016], [6.546, 4.26, 18.912], [5.169, 7.346, 19.719], [7.758, 5.537, 17.752], [5.494, 2.253, 17.849], [3.473, 1.938, 22.246], [7.284, 1.945, 23.788], [7.606, 0.195, 21.971], [10.288, 3.829, 19.518], [7.282, 8.945, 23.784], [3.472, 5.441, 22.245], [5.517, 0.099, 19.726], [2.354, 7.189, 21.958], [8.724, 8.944, 22.264], [9.354, 8.965, 20.108], [2.778, 1.305, 16.691], [3.12, 10.284, 14.858], [4.881, 0.192, 21.764], [10.102, 1.936, 23.734], [10.132, 0.182, 21.779], [10.11, 7.096, 19.701], [7.485, 2.25, 18.427], [3.685, 7.226, 18.271], [2.986, 6.725, 15.787], [6.267, 8.904, 20.238], [1.542, 0.102, 18.89], [5.001, 3.48, 19.63], [6.684, 5.501, 16.085], [9.47, 10.135, 14.158], [7.086, 0.24, 18.453], [2.772, 1.061, 15.366], [3.934, 5.745, 15.951], [8.41, 7.264, 14.558], [9.563, 6.642, 17.712], [0.154, 8.0, 16.655], [7.362, 7.638, 13.769], [5.82, 2.716, 14.342], [10.214, 9.059, 13.831], [9.861, 9.636, 17.314], [10.14, 8.356, 12.646], [8.719, 7.938, 15.713], [2.758, 9.097, 15.424], [0.248, 3.882, 11.498], [1.961, 9.136, 16.548]]}, "structure_after_r2SCAN": {"cell_angstrom": [10.5, 10.5, 29.0], "elements": "Si O O O O O Si O O O O O Si Si O Si O O O Si O O O Si O Si Si Si O O Si Si O Si Si Si O O O Si Si O Si O O Si O O O O O Si O Si O O O O Si O Si O Si O O O O O O O O O O O O O O O Hf Hf O O O O O Hf Hf Hf Hf O O O O O O O Hf O Hf Hf O Hf O Hf Hf O O O O O Hf O O O O O O Hf O O O Hf O O Hf Hf O Hf O O Hf O Hf Hf O Hf O O O O O O Hf Hf O B O O Nb O O O B O B O Nb O B B O O O B O O", "tags": "1101111100111111100001001000011101100010000010000010101010100010111001111112221212212121112122112122222122211121121221121211111222122122111222111111111111111111111111", "positions_angstrom": [[10.379, 2.347, 11.604], [1.092, 6.108, 12.774], [5.498, 1.942, 7.781], [5.348, 8.039, 12.088], [8.905, 2.015, 12.21], [3.608, 7.71, 10.11], [2.501, 6.726, 9.444], [2.519, 1.983, 14.532], [8.62, 5.064, 6.682], [3.021, 6.167, 7.988], [3.86, 1.609, 12.387], [7.858, 3.918, 10.937], [4.922, 8.533, 10.601], [7.444, 2.688, 11.908], [5.464, 5.922, 13.769], [10.121, 6.796, 12.76], [6.882, 6.164, 11.59], [2.45, 4.68, 5.779], [6.457, 4.384, 8.01], [3.416, 8.642, 6.243], [3.221, 0.674, 7.421], [8.223, 5.864, 9.229], [1.993, 8.897, 7.038], [6.089, 3.212, 6.959], [9.308, 6.351, 14.115], [8.752, 9.887, 7.304], [2.376, 6.126, 6.473], [6.188, 8.374, 7.793], [5.011, 3.895, 5.956], [3.933, 1.813, 9.898], [5.562, 5.229, 15.218], [4.767, 1.169, 11.133], [9.232, 0.253, 6.004], [8.113, 5.517, 10.792], [1.54, 4.87, 11.811], [0.744, 7.982, 7.565], [3.233, 3.182, 7.774], [9.786, 8.64, 7.476], [1.129, 7.554, 9.103], [7.53, 5.58, 7.798], [8.826, 3.444, 6.583], [0.48, 1.343, 7.622], [0.002, 1.269, 6.062], [3.533, 9.895, 5.212], [2.565, 3.884, 12.611], [3.462, 3.5, 6.175], [7.404, 2.807, 6.111], [4.726, 8.61, 7.176], [8.807, 0.345, 8.623], [3.287, 2.171, 5.268], [4.914, 10.131, 18.045], [3.953, 1.818, 8.323], [1.108, 1.662, 12.407], [2.821, 0.724, 5.815], [5.403, 3.618, 15.143], [9.991, 2.781, 5.655], [6.304, 1.715, 11.241], [9.069, 2.975, 8.125], [6.278, 6.966, 12.842], [6.768, 6.92, 7.375], [9.789, 1.638, 8.682], [0.836, 6.633, 6.635], [2.512, 2.287, 12.937], [7.237, 9.408, 7.13], [4.668, 10.101, 10.848], [10.431, 1.772, 10.116], [2.193, 5.496, 10.466], [3.229, 7.18, 5.562], [1.272, 0.677, 5.301], [9.412, 6.233, 11.434], [6.807, 3.244, 13.288], [6.05, 8.433, 9.421], [1.538, 5.518, 19.603], [4.111, 3.692, 18.137], [9.391, 2.024, 19.901], [10.562, 5.413, 23.646], [2.505, 5.419, 23.686], [8.073, 3.671, 21.878], [5.704, 0.84, 16.348], [1.357, 0.163, 23.266], [5.715, 1.422, 14.434], [10.6, 3.662, 21.689], [2.506, 8.912, 23.686], [7.124, 6.759, 18.642], [5.307, 5.425, 23.627], [10.416, 0.217, 19.468], [3.938, 8.917, 22.151], [2.746, 2.038, 18.399], [2.993, 5.394, 18.191], [0.674, 8.504, 14.82], [5.308, 1.924, 23.629], [1.281, 2.082, 19.764], [10.599, 7.165, 21.69], [5.348, 7.169, 21.669], [1.672, 3.694, 17.871], [6.775, 2.074, 20.197], [9.19, 5.42, 22.174], [1.432, 7.944, 18.485], [9.19, 1.92, 22.173], [1.358, 7.165, 23.268], [8.076, 7.172, 21.878], [6.598, 0.173, 23.261], [5.307, 8.922, 23.625], [3.19, 9.102, 18.36], [1.359, 3.664, 23.268], [2.819, 0.165, 21.868], [5.347, 3.668, 21.673], [6.634, 9.66, 16.081], [9.41, 5.395, 20.021], [4.505, 5.329, 19.951], [6.6, 3.672, 23.261], [2.041, 6.458, 16.407], [4.033, 8.857, 20.131], [7.747, 5.422, 23.69], [4.103, 1.924, 19.972], [2.822, 3.668, 21.871], [10.563, 8.921, 23.645], [8.503, 10.107, 16.202], [7.836, 1.522, 16.377], [2.509, 1.914, 23.685], [3.472, 7.77, 14.898], [6.6, 7.172, 23.258], [9.326, 3.765, 17.873], [6.923, 4.174, 18.671], [5.542, 7.339, 19.616], [8.134, 5.546, 17.612], [5.919, 1.94, 18.024], [3.939, 1.917, 22.154], [7.75, 1.924, 23.696], [8.072, 0.174, 21.879], [10.732, 3.776, 19.416], [7.747, 8.924, 23.691], [3.938, 5.42, 22.153], [6.13, 0.152, 19.636], [2.819, 7.168, 21.866], [9.19, 8.923, 22.172], [9.794, 8.903, 20.056], [3.475, 1.215, 16.519], [3.295, 10.2, 14.658], [5.346, 0.17, 21.672], [10.567, 1.914, 23.642], [10.598, 0.161, 21.686], [10.569, 7.033, 19.64], [7.964, 2.277, 18.33], [4.063, 7.2, 18.156], [3.203, 6.674, 15.694], [6.689, 8.888, 20.074], [1.852, 0.081, 18.697], [5.44, 3.437, 19.577], [6.927, 5.544, 16.026], [9.497, 10.141, 14.433], [8.155, 0.23, 18.582], [3.061, 0.965, 15.23], [4.149, 5.69, 15.963], [8.419, 7.293, 14.63], [9.94, 6.631, 17.662], [0.484, 7.998, 16.653], [7.336, 7.666, 13.874], [5.981, 2.731, 14.254], [10.236, 9.114, 13.97], [10.236, 9.616, 17.333], [10.092, 8.439, 12.77], [8.795, 7.923, 15.8], [2.998, 9.012, 15.266], [0.238, 3.932, 11.521], [2.344, 9.084, 16.471]]}, "run_times": ["melt and quench of 2 cells with the learned potential PET-MAD, 64 runs (166 atoms): 2,622 to 7,358 s each on 4 vCPUs (AMD EPYC, Intel Xeon).", "r²SCAN relaxation, 128 runs (166 atoms): 108 to 1,376 s each on 16 vCPUs (AMD EPYC, Intel Xeon).", "HSE06 single point, 4 runs (166 atoms): 600 to 848 s each on 16 vCPUs (AMD EPYC, Intel Xeon)."]}